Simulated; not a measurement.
{"formula": "CeHf3O8", "space_group": "P1", "property": "point defect", "of": {"defect": "interstitial Ce"}, "method": {"name": "r²SCAN supercell at one k-point, searched from several starting structures in PBEsol, corrected for its size, and set against HSE06's band edges", "program": "VASP 6.6.1, with our DFT code for the band edges and the permittivity, and pydefect 0.10.1 for the correction", "known_error": "This sort of defect wasn't checked systematically, but donors' levels deeper than 0.1 eV were 0.4 eV from measured ones on average, and anion vacancies' 0.6 eV; formation energies were 0.5 eV off for Schottky and Frenkel pairs, nearly all in halides, and a like calculation of neutral oxygen vacancies was 0.8 eV off."}, "notes": ["Charges from +4 to +2 were calculated, in a supercell of 96 atoms whose images lie 10.6 Å apart. There, at one mean-value k-point, away from Γ, VASP relaxed five defect structures with PBEsol, and then, with r²SCAN, the best at each charge that the defect held. A relaxation stops, often at its first step in the second functional, once it is predicted to gain under 4 meV more in the first or 8 meV in the second, and that gain is counted. One that runs out of steps may have up to 50 meV left. The size correction (after Kumagai and Oba) uses a static permittivity of 25 to 32 by axis.", "The band edges are HSE06's, by our DFT code, 3.7 eV apart. Aligned by the mean electrostatic potential, HSE06's valence-band top lies 0.66 eV below r²SCAN's, and its conduction-band bottom 0.85 eV above r²SCAN's, whose gap is 2.15 eV with the supercell's settings. These values leave out spin–orbit coupling, which narrows the ground state's gap by 0.12 eV. Unless it is said below, a deep level stays put while those edges move, so its depth changes by that edge's shift.", "Only its likeliest places were calculated, so a lower one may have been missed. Only the nearest neighbours are listed, so longer bonds may be left out.", "The remaining notes are on the crystal's structure and ground state.", "The gap in r²SCAN is typically 20 to 30% too narrow, by our tests.", "With spin–orbit coupling a gap in r²SCAN is usually too narrow, so it needn't be nearer the real one than the gap without."], "caution": "Some of these results are doubtful; see the notes after them.", "structure": {"cell": {"a": 5.154, "b": 5.175, "c": 5.311, "alpha": 91.42, "beta": 90.39, "gamma": 91.58}, "sites": [["Ce", "1a", 0, 0, 0], ["Hf", "1a", 0.0246, 0.5139, 0.4563], ["Hf", "1a", 0.4815, 0.5132, 0.9538], ["Hf", "1a", 0.4838, 0.0194, 0.513], ["O", "1a", 0.2192, 0.2694, 0.705], ["O", "1a", 0.244, 0.7559, 0.74], ["O", "1a", 0.2951, 0.7592, 0.2535], ["O", "1a", 0.2996, 0.2706, 0.2233], ["O", "1a", 0.6626, 0.1782, 0.8456], ["O", "1a", 0.7218, 0.6904, 0.6495], ["O", "1a", 0.8116, 0.6293, 0.1434], ["O", "1a", 0.8166, 0.1615, 0.365]], "relaxed_in": "r²SCAN", "starting_structure": "an ordered model of a disordered alloy, made by putting other elements into a structure from the Materials Project or the Crystallography Open Database and relaxing it with the learned potential PET-OMat"}, "values": {"stable_charges": null, "transition_levels": null, "formation_energy_with_fermi_level_at_valence_band_top_eV": null, "formation_energy_with_fermi_level_in_mid_gap_eV": null}, "ground_state": {"method": "r²SCAN", "program": "our DFT code", "energy_above_hull_meV_per_atom": 56, "magnetic_order": "none"}, "notes_on_the_results": {"notes": ["The defect's levels aren't settled, since at a charge of +2 a run didn't finish or didn't settle.", "The study goes on without counting those runs of the defect, so none of the numbers below is settled. That leaves no calculated state at a charge of +2, though one there may be stable. It may lie far lower, so any formation energy below may be far too high, and any charge beyond those that were calculated is a guess. As the Fermi level rises through the gap, the defect's charge goes from +4 to +3, then +2, then +1, then 0. (+4/+3) lies 2.45 eV above the valence-band top and 1.21 eV below the conduction-band bottom: its electron traps itself on a single Ce (one with 8 O neighbours). That comes from the closed shell's own orbital, counted from the band edge, which avoids the self-interaction that spreads such a carrier. This level moves with that edge, so HSE06's shift is no part of its depth. (+3/+2) isn't settled: at a charge of +2, a state that holds its electron may be missing. (+2/+1) isn't settled: at a charge of +2, a state that holds its electron may be missing. (+1/0) isn't settled: at a charge of +1, a further electron may well be held like the one before it, but this method can't show by how much. It isn't known whether the defect can turn negative.", "At a charge of +4, it has 8 O at 2.10 to 2.56 Å, and 2 Hf atoms have moved 0.7 to 0.8 Å away from it. At a charge of +3 the defect has the trapped electron. 97% of its orbital is on one Ce. The Ce's 8 bonds to O, of 2.14 to 2.79 Å, lengthen by between 0.03 and 0.09 Å.", "Formation energy, not settled: 1.78 eV with the Fermi level in mid-gap (−5.54 eV at the valence-band top and 7.38 eV or less at the conduction-band bottom), under the conditions of growth that favour the defect most, with a chemical potential, counted from the element at 0 K, of −4.89 eV for Ce, in equilibrium with solid HfO₂ from the Materials Project and solid Ce₂Hf₂O₇ (structure by analogy). Under the conditions that favour it least, it costs 4.06 eV more. Where the energy is below zero, the defect would form until it had moved the Fermi level. These energies put the crystal 56 meV per atom above its competing phases of other formulas, so it is taken as level with them, which narrows the chemical potentials' range or fixes them.", "At a charge of +3 the defect can capture a hole from the valence-band top, which frees 2.45 eV. Its luminescence isn't settled, since its levels aren't, so these numbers are only for information. The atoms then move, by 1.5 amu^½ Å in mass-weighted distance, and give 0.59 eV to phonons, so the emission peaks at 1.86 eV. Of that relaxation, 0.25 eV is the correction for the cell's size, mostly for the ions' polarisation beyond it. The motion and its forces are only those within the cell. By the forces that set off that motion, the phonons' mean energy is 67 meV, and so the Huang–Rhys factor is 8.8. That makes the band 0.47 eV wide at half its height in the cold, and 0.51 eV at 300 K. The two states' parabolas cross 1.5 eV up, which is the classical barrier to capture without light. Any error in HSE06's gap passes into these energies.", "At a charge of +2 at least one starting structure didn't settle, or rearranged the whole cell, and is left out. Where Ce has a partly filled d or f shell, its levels are less sure, since r²SCAN misplaces such a shell. Much of the conduction-band bottom lies on Ce, whose 4f levels r²SCAN misplaces, so the defect's levels are less sure than usual."]}, "run_times": {"this_property": ["Our DFT code, r²SCAN single point (12 atoms, 72 k-points): 21 s on 4 vCPUs (AMD EPYC).", "Our DFT code, HSE06 single point with band energies (12 atoms, 72 k-points, bands at 3 k-points): 1.7 min on 16 vCPUs (AMD EPYC).", "Our DFT code, r²SCAN single point with band energies (12 atoms, 128 k-points, bands at 4 k-points): 43 s on 4 vCPUs (AMD EPYC).", "Our DFT code, r²SCAN DFPT Γ-point phonons, permittivity and Born charges with their ground state (12 atoms, 108 k-points, 144-point k-mesh for the field's response in a reduced basis): 17 min on 16 vCPUs (AMD EPYC).", "pydefect, finite-size charge corrections, 13 runs: 2 to 5 s each on 4 vCPUs, summing to 36 s.", "Its runs, timed or not, include those on the perfect crystal, and any on an element, but not those behind its hull of competing phases."]}}